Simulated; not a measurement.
{"formula": "ThMn12", "space_group": "I-4m2", "property": "magnetic moments under pressure", "method": {"name": "r²SCAN, from cells of slightly less and more volume with the shape and atoms relaxed, at 0 K", "program": "dft", "known_error": "In our tests of r²SCAN on three strongly magnetic metals, the net moment's fall with pressure was within 12% of the measured one in two of them, but three times too small in YFe₂, and in 29 crystals whose d ln m/d ln V was 1 or more, another meta-GGA found no magnetic order in half, and typically differed by a factor of two in the rest."}, "notes": ["r²SCAN can give V, Cr or Mn moments that are too large, or that the real metal lacks, and may then make it far too soft. In one test, on ten metals in which a third or more of the atoms were of those elements and had at least 1 μB, three bulk moduli were 24 to 43% below the measured ones, and the rest within 18%.", "The values leave out spin–orbit coupling.", "The remaining notes are on the crystal's structure and ground state.", "A non-collinear magnetic order, of which none was calculated, may be lower.", "r²SCAN can give a metal moments that are too large, or that the real one lacks, and can choose the wrong order.", "r²SCAN's large moments on Mn made several metals' volumes over 5% too large in our tests."], "caution": "The crystal's structure or ground state is in some doubt; see the notes after the results.", "structure": {"cell": {"a": 9.111, "c": 5.092}, "sites": [["Th", "2a", 0, 0, 0], ["Mn", "8h", 0.2464, 0.7464, 0.25], ["Mn", "8i", 0.2298, 0, 0.529], ["Mn", "8i", 0.3528, 0, 0.0407]], "relaxed_in": "r²SCAN", "starting_structure": "a calculated one from the Materials Project"}, "values": {"log_moment_slope_with_log_volume": 0.73, "hydrostatic_bulk_modulus_GPa": 67.3}, "ground_state": {"method": "r²SCAN", "program": "dft", "energy_above_hull_meV_per_atom": 19, "magnetic_order": "antiferromagnetic", "kind_of_order_is_decided_in_this_method": false}, "notes_on_the_results": {"notes": ["With 2% less and more volume (steps of 0.02 in ln V), and the shape and atoms relaxed, in the same magnetic order, the pressure changes by +1.39 and −1.30 GPa, which is a bulk modulus of 67.3 GPa. Each 1% of volume changes a by 0.31% and c by 0.38%.", "The integral of the spin density's size, which is 3.65 μB per atom, changes by −1.50% when squeezed and by +1.43% when stretched, so d ln m/d ln V is 0.73.", "The remaining notes are on the crystal's structure and ground state.", "The crystal's relaxation began in space group I4/mmm with 13 atoms in the primitive cell, and didn't keep that symmetry.", "The magnetic order is undecided, since the lowest states are too close to rank with confidence.", "Against the structure on which the magnetic orders were first compared, the lowest one's relaxation strains the crystal by up to 1.4% and shifts atoms by up to 0.21 Å."]}, "run_times": {"this_property": ["r²SCAN relaxation in a fixed cell, 5 runs (26 atoms, 250 k-points, spin-polarised): from 81 s (1 step) to 3.5 min (5 steps) on 16 vCPUs (AMD EPYC), summing to 12 min."]}}